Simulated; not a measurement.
{"step": "acac* → CH3C(O)CHC(CH2)O* + H*", "abbreviations": {"acac": "acetylacetonate, C5H7O2"}, "face": "CoSi₂(111)", "about": "Part of a network of reactions for the thermal atomic layer deposition of CoSi2 on itself. The slab was cut from the crystal at rev-vdW-DF2's lattice (a = 5.349 Å), and is 10.7 Å thick, with its lowest 50% of atoms held and Si outermost. In rev-vdW-DF2 it had the lowest surface energy of 18 endings of 9 low-index faces that aren't polar, each in its smallest cell, at chemical potentials midway between those of the film's equilibria with its two neighbouring solids. In rev-vdW-DF2's tests of this slab with Cl, CO and an adatom, a finer k-mesh than the energies' moved an energy of adsorption by up to 0.02 eV (1.6%), a wider cell (where the site was the same) by 0.01 eV (1.2%), and more held layers by 0.09 eV (7.5%), where the percentages are of those energies' mean size.", "method": "Plane-wave PAW DFT in our DFT code. rev-vdW-DF2 made the structures and vibrations, from starts that learned potentials proposed, and r²SCAN+rVV10, optB88-vdW and RPBE are single points on those structures. optB88-vdW is close kin to rev-vdW-DF2, so their agreement shows little, and RPBE has no dispersion, so it binds large fragments too weakly. A star marks what is adsorbed. Each fragment is alone in its cell on a clean face, where a film that grows is crowded and rough. Energies are electronic, with no zero-point energy unless they say so. The slab is Co36Si72, with its lowest 54 atoms held, in a cell of 1.12 nm² by 27.5 Å, with a dipole correction. Its k-mesh is 2×2 shifted for structures and 3×3 shifted for energies, which are extrapolated from a Gaussian smearing of 0.2 eV. Each energy had a search for lower electronic states. rev-vdW-DF2's also tested for a magnet, and the other methods have spin only where it found one. Wavenumbers are with the slab held still, so by the reduced mass the stretch of a bond to one of its atoms is too low, by up to about half where that atom is much the lighter. Reactants and products are each at their lowest found, and apart, from runs that aren't among those timed here. Atoms count as bonded within 1.22 times the sum of their covalent radii plus 0.1 Å, and hollows of different stacking aren't told apart.", "search": "The learned potential PET-MAD began 18 scans and 40 guesses with the bonds half made, and refined the lowest, which it also tried at 24 other places. Another learned potential climbed from 32 copies of the lowest tops. DFT tried 2 of the lowest paths, and a lower one may exist. Moves between sites and conformers are taken to be faster than the step. One calculator jumped between all these structures, which is the likely cause of any warning on its trajectory's energy.", "known_errors": ["Against 15 barriers of small molecules on Ru, Rh, Ir and NiAl, derived from measurements (three are those of functionals that match molecular beams, one of them RPBE), the mean absolute error was 0.41 eV (46% of the mean size) in rev-vdW-DF2, 0.50 (55%) in r²SCAN+rVV10, 0.35 (39%) in optB88-vdW and 0.16 (18%) in RPBE. On average rev-vdW-DF2 put the 7 from the gas 0.56 eV (77%) too low, the 5 splittings on the surface 0.29 eV (31%) too low and the 3 recombinations 0.28 eV (22%) too high. In rev-vdW-DF2, 29 differences between them of over 0.2 eV (0.87 on average) were 58% off, and 86% had the right sign. So rev-vdW-DF2 missed our pass mark (0.2 eV and 25%, with differences under 50% off and 85% right in sign). RPBE met it. Trends between faces are barely tested. No measured case had a halogen, a precursor or a large ligand, or was on Mo or a silicide.", "A random 162 steps were searched again on PET-MAD alone, about three times as hard and from another seed. In rev-vdW-DF2 its top was over 0.1 eV lower (about 14% of a typical barrier) in 24, and that much higher in 11. Only 10 of the lower ones were converged saddles that lead to the products, and those were at most 0.5 eV lower.", "As a test of the program alone, VASP made r²SCAN+rVV10 single points on the same structures for 1099 steps of smaller fragments without spin. Its barriers differed from our DFT code's by a mean 0.004 eV (0.6% of their mean size), and by at most 0.03."], "outcome": "The top is a saddle that was converged on DFT's forces, with a negative curvature along its mode. DFT relaxations from its two sides gave the structures before and after it. Those could stop at 0.05 eV/Å, so either may be a shelf and no true minimum.", "top_above_the_reactants_eV": {"rev-vdW-DF2": 0.6, "r²SCAN+rVV10": 0.61, "optB88-vdW": 0.65, "RPBE": 0.81, "range": "0.21 eV, 31% of their mean size (0.05 eV without RPBE)"}, "reaction_energy_eV": {"rev-vdW-DF2": -0.35, "r²SCAN+rVV10": -0.47, "optB88-vdW": -0.32, "RPBE": -0.14, "range": "0.33 eV, 103% of their mean size (0.15 eV without RPBE)", "signs": "agree"}, "rates": {"about": "By transition-state theory, at kT/h over the highest in free energy of the top and the two sides, with no tunnelling, diffusion or count of equivalent paths. Where two fragments meet, a constant is per site, and is to be multiplied by both coverages. The adsorbate's atoms vibrate harmonically on a rigid slab, with imaginary modes and those under 50 cm⁻¹ raised to that, which understates the entropy of what is loosely bound.", "°C": [200, 300, 400], "forward": {"rev-vdW-DF2_zero_point_change_to_the_top_eV": -0.16, "rev-vdW-DF2_prefactor_over_the_top_at_300_°C_per_s": "3.9e+11", "log10_rate_constant_per_s": {"rev-vdW-DF2": [6.9, 7.7, 8.3], "r²SCAN+rVV10": [6.8, 7.7, 8.3], "optB88-vdW": [6.4, 7.3, 8.0], "RPBE": [4.7, 5.9, 6.8], "range": [2.2, 1.8, 1.5], "range_without_RPBE": [0.5, 0.4, 0.3]}}, "backward": {"rev-vdW-DF2_zero_point_change_to_the_top_eV": -0.08, "rev-vdW-DF2_prefactor_over_the_top_at_300_°C_per_s": "1.8e+13", "log10_rate_constant_per_s": {"rev-vdW-DF2": [3.9, 5.6, 6.8], "r²SCAN+rVV10": [2.6, 4.5, 5.9], "optB88-vdW": [3.8, 5.5, 6.7], "RPBE": [4.0, 5.7, 6.9], "range": [1.4, 1.2, 1.0], "range_without_RPBE": [1.3, 1.1, 0.9]}}}, "in_rev-vdW-DF2": {"apart": {"acac*": "O to 1 Si (×2)", "CH3C(O)CHC(CH2)O*": "C to 1 Si; O to 1 Co and 1 Si; O to 1 Si", "H*": "H to 1 Co and 1 Si"}, "along_the_path": {"before": {"eV_against_the_top_on_the_structures_mesh": -0.63, "parting_C1–H2_Å": 1.11, "bonded": "O to 1 Si (×2)"}, "top": {"eV_against_the_top_on_the_structures_mesh": 0.0, "parting_C1–H2_Å": 1.6, "bonded": "H to 1 Co; O to 1 Si (×2)"}, "after": {"eV_against_the_top_on_the_structures_mesh": -0.3, "parting_C1–H2_Å": 2.68, "bonded": "H to 1 Co and 1 Si; O to 1 Si (×2)"}}, "at_the_top": {"bonds_to_the_slab_Å": {"H2–Co(s)": [1.74], "O6–Si(s)": [1.72], "O14–Si(s)": [1.71]}, "own_bonds_Å": {"C1–C5": 1.39, "C5–O6": 1.35, "C5–C7": 1.43, "C7–C9": 1.37, "C9–C10": 1.49, "C9–O14": 1.35}, "bader_charge_e": -1.44, "bader_charges_e": {"C1": -0.08, "C5": 0.58, "O6": -1.33, "C7": -0.01, "C9": 0.58, "C10": 0.03, "O14": -1.35}, "work_function_eV": {"clean": 5.15, "with_it": 4.48}, "d_band_centre_of_the_bonded_atoms_when_clean_eV": -1.26, "largest_move_of_a_slab_atom_Å": 0.15, "wavenumbers_cm-1": "874i 59 78 102 118 169 191 213 277 297 367 424 484 510 533 577 627 642 756 815 905 913 953 990 1006 1017 1021 1150 1286 1312 1349 1364 1409 1424 1495 1569 2894 2974 3032 3046 3090 3126", "structure_Å": "C1 0.00 0.00 2.60; H2 0.52 0.18 1.10; H3 -0.85 0.66 2.41; H4 0.79 0.39 3.25; C5 -0.17 -1.37 2.48; O6 -1.12 -1.80 1.63; C7 0.77 -2.31 3.02; H8 1.40 -1.92 3.82; C9 1.01 -3.61 2.66; C10 2.07 -4.44 3.31; H11 2.84 -4.69 2.55; H12 2.55 -3.93 4.15; H13 1.64 -5.40 3.65; O14 0.34 -4.26 1.68; Co(s) 0.69 -0.11 -0.62; Si(s) -1.23 -1.24 0.00; Si(s) 0.70 -4.50 0.03"}}, "run_times": ["a search for a fragment's poses with the learned potential PET-MAD (122 atoms): 1,440 s on 16 vCPUs (AMD EPYC).", "a search for a step's saddles with the learned potential PET-MAD (122 atoms): 1,193 s on 16 vCPUs (AMD EPYC).", "rev-vdW-DF2 search for a saddle and its ends in our DFT code, with the learned potential PET-MAD choosing the steps (122 atoms): 1,210 s on 16 vCPUs (AMD EPYC).", "rev-vdW-DF2 relaxation of a slab in our DFT code (108 atoms): 32 s on 16 vCPUs (AMD EPYC).", "rev-vdW-DF2 single point on a slab in our DFT code, with a search for lower electronic states, 3 runs (108 to 122 atoms): 19 to 459 s each on 16 vCPUs (AMD EPYC).", "r²SCAN+rVV10 single point on a slab in our DFT code, with a search for lower electronic states, 2 runs (108 to 122 atoms): 115 to 243 s each on 16 vCPUs (AMD EPYC).", "optB88-vdW single point on a slab in our DFT code, with a search for lower electronic states, 2 runs (108 to 122 atoms): 45 to 85 s each on 16 vCPUs (AMD EPYC).", "RPBE single point on a slab in our DFT code, with a search for lower electronic states, 2 runs (108 to 122 atoms): 34 to 72 s each on 16 vCPUs (AMD EPYC).", "searches for saddles and their ends with a learned potential, and not DFT (122 atoms): 21 s on one shared H100.", "rev-vdW-DF2 force constants of an adsorbate by finite differences in our DFT code, 3 runs (122 atoms): 570 to 681 s each on 16 vCPUs (AMD EPYC)."]}